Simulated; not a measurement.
{"formula": "MoPt12In3", "space_group": "P4/mmm", "property": "magnetocrystalline anisotropy and orbital moments", "method": {"name": "r²SCAN with spin–orbit coupling, in the projected form, by second variation, summed by tetrahedra", "program": "dft", "known_error": "On 20 ferromagnetic metals in our tests, given their measured structures and orders, it had the measured easy direction for 16 and the anisotropy constant within a factor of two for 10, but another order can reverse its sign. r²SCAN has no unique form for spins that can tilt. On 60 random magnets with small cells, in the DFT code but with smearing, older PAW data and coarser k-meshes, the spin–orbit part in its multicollinear form, which we trust less, differed from the projected form's by a median of 21%, and had the other sign for 6. In the projected form, second variation came within 10% of self-consistent runs for 56 of the 58 of those that had both."}, "notes": ["With so heavy an element, second variation can be a third off a self-consistent result.", "The anisotropy is for 0 K, and includes the dipolar energy. We haven't tested the orbital moments against measurements.", "An element's sites are numbered as they come in the structure.", "The remaining notes are on the crystal's structure and ground state.", "r²SCAN can give a metal moments that are too large, or that the real one lacks, and can choose the wrong order."], "caution": "The crystal's structure or ground state is in some doubt; see the notes after the results.", "structure": {"cell": {"a": 3.995, "c": 15.989}, "sites": [["Mo", "1a", 0, 0, 0], ["Pt", "1c", 0.5, 0.5, 0], ["Pt", "1d", 0.5, 0.5, 0.5], ["Pt", "2h", 0.5, 0.5, 0.2455], ["Pt", "4i", 0, 0.5, 0.1175], ["Pt", "4i", 0, 0.5, 0.3741], ["In", "1b", 0, 0, 0.5], ["In", "2g", 0, 0, 0.2508]], "relaxed_in": "r²SCAN", "starting_structure": "a calculated one from the Alexandria database"}, "values": {"anisotropy_constant_MJ_per_m3": 0.21, "anisotropy_energy_meV_per_magnetic_atom": 0.33, "easy_axis": "c", "direction_is_clear_of_the_k_point_error": true, "orbital_moments_μB": {"spins along c": {"Mo": 0.047, "Pt2": 0.003, "Pt4": -0.013, "Pt5": 0.001}, "spins along a": {"Mo": 0.029, "Pt2": 0.001, "Pt4": -0.002, "Pt5": 0.003}}}, "ground_state": {"method": "r²SCAN", "program": "dft", "energy_above_hull_meV_per_atom": 0, "magnetic_order": "ferromagnetic", "kind_of_order_is_decided_in_this_method": false}, "notes_on_the_results": {"notes": ["Spin–orbit coupling is added to the collinear state by second variation. In r²SCAN the spin moments within atomic spheres are Mo 0.62 μB.", "The easy axis is c. Spins at right angles to it, along a, cost 0.330 meV per magnetic atom more, so K = 0.207 MJ/m³, to within about 0.026 from the k-points and how they are summed.", "In meV per magnetic atom, the energy along a less that along c is made of +0.342 from spin–orbit coupling in second variation with smearing, −0.009 from removing the smearing and −0.002 from the dipolar fields between the atoms (without a sample's shape). Half the change in each element's spin–orbit energy is Mo +0.166, Pt −0.257, In +0.007. That splits what two elements cause together equally between them, and would add up to the first part if second order were exact. Here the shares add up to −0.084, which is far from it, so they are at best a rough guide to which element causes the anisotropy.", "Orbital moments are means over a site's atoms, projected on orthogonalised (Löwdin) atomic orbitals, in second variation, and positive where parallel to the atom's spin.", "The dipolar part is summed over the spin density of the run without spin–orbit coupling. It leaves out each atom's field on itself, taking an atom to be all the points that lie nearest to it.", "In its projected form, r²SCAN sees the spin density only along the direction that is being tested, so a tilt of the spins away from that direction has no exchange field.", "By the DFT code's own check, second variation's spin–orbit part may be off even in sign, through terms of higher order in the coupling or too coarse a k-mesh.", "The finest k-mesh has 1,600 points. The directions' energies are summed on it by tetrahedra, which have no smearing but converge more slowly with the k-mesh. The density, the spin and orbital moments and the elements' shares have a Gaussian smearing of 0.1 eV. The PAW data and the cutoff, of 627 eV, are the defaults of the DFT code.", "The remaining notes are on the crystal's structure and ground state.", "The magnetic order is undecided, since the lowest states are too close to rank with confidence."]}, "run_times": {"this_property": ["r²SCAN single point (16 atoms, 200 k-points, spin-polarised): 47 s on 8 vCPUs (Intel Xeon).", "NumPy and SciPy, dipolar sum over the spin density: 10 s on 8 vCPUs (Intel Xeon).", "r²SCAN single point with force-theorem magnetic anisotropy, continued from the converged state (16 atoms, 200 k-points, 1,600-point k-mesh for the non-self-consistent bands, spin-polarised): 5.5 min on 8 vCPUs (Intel Xeon).", "Together these used 52 vCPU-minutes."]}}